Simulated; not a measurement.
{"formula": "MgScHf2N4", "space_group": "Imma", "property": "relaxed structure and formation energy", "method": {"name": "r²SCAN", "program": "dft", "known_error": "On compounds other than oxides and halides in our tests, it missed measured formation enthalpies by 0.06 eV per atom and volumes by 1.6% on average. Its competing phases and elements may have used any of our builds. Put on one zero, their energies agreed within 0.13 meV per atom in nine of ten, but about one magnetic run in fifty ended in another state."}, "notes": ["A learned potential took the relaxation's first steps, and DFT finished it. No distortion of lower symmetry was looked for, except any that an order of spins or orbitals brings, so the crystal may be unstable against one.", "The values with spin–orbit coupling rest on a further run, with no atom moved. All the others leave it out.", "The hull is built from a list of measured and predicted phases of these elements, in the same method. Most of those were relaxed by a learned potential and then loosely by DFT, which in a few left the potential's cell as it was.", "In our tests the cohesive energies of 22 transition metals missed by 0.4 eV per atom on average, and a compound carries its elements' errors in proportion.", "The states at the Fermi level are averaged over about 0.1 eV.", "A label such as Hf1 counts that element's sites, in the structure's order.", "Our list of phases has no other structure of this formula, so none was compared."], "structure": {"cell": {"a": 6.344, "b": 6.357, "c": 8.979}, "sites": [["Mg", "4a", 0, 0, 0], ["Sc", "4c", 0.25, 0.25, 0.25], ["Hf", "4b", 0, 0, 0.5], ["Hf", "4d", 0.25, 0.25, 0.75], ["N", "8h", 0, 0.0037, 0.7477], ["N", "8i", 0.2439, 0.25, 0.5026]], "relaxed_in": "r²SCAN", "before_relaxation": {"source": "a calculated one from the Alexandria database", "space_group": "Imma", "cell": {"a": 6.368, "b": 6.382, "c": 9.017}, "sites": [["Mg", "4a", 0, 0, 0], ["Sc", "4c", 0.25, 0.25, 0.25], ["Hf", "4b", 0, 0, 0.5], ["Hf", "4d", 0.25, 0.25, 0.75], ["N", "8h", 0, 0.0042, 0.7478], ["N", "8i", 0.2434, 0.25, 0.5027]]}}, "values": {"formation_energy_eV_per_atom": -1.885, "energy_above_hull_meV_per_atom": 13, "cohesive_energy_eV_per_atom": 6.59, "band_gap_eV": 0.0, "states_at_fermi_level_per_eV_per_atom": 0.14, "unenhanced_sommerfeld_coefficient_mJ_per_K2_per_mol_of_atoms": 0.34, "density_g_per_cm3": 8.84, "volume_Å3_per_atom": 11.32, "magnetic_order": "none", "formation_energy_with_spin_orbit_eV_per_atom": -1.883, "band_gap_with_spin_orbit_eV": 0.0, "states_at_fermi_level_with_spin_orbit_per_eV_per_atom": 0.14, "dimensions_of_bonding": 3, "is_polar": false, "nearest_neighbours_Å": {"Hf–N": 2.22, "Sc–N": 2.26, "Mg–N": 2.27}, "neighbours": {"Mg": "6 N at 2.27 Å [MgN₆ octahedron]", "Sc": "6 N (4 at 2.26 and 2 at 2.27 Å), 2 Sc at 3.17 Å, 4 Mg at 3.18 Å and 6 Hf at 3.18 Å [ScN₆ octahedron]", "Hf1": "6 N at 2.22 Å, 2 Mg at 3.17 Å, 4 Sc at 3.18 Å and 6 Hf at 3.18 Å [HfN₆ octahedron]", "Hf2": "6 N (2 at 2.22 and 4 at 2.23 Å), 6 Hf (2 at 3.17 and 4 at 3.18 Å), 4 Mg at 3.18 Å and 2 Sc at 3.18 Å [HfN₆ octahedron]", "N1": "3 Hf (1 at 2.22 and 2 at 2.23 Å), 2 Sc at 2.26 Å and 1 Mg at 2.27 Å", "N2": "3 Hf at 2.22 Å, 1 Sc at 2.27 Å and 2 Mg at 2.27 Å"}, "shortest_distances_of_other_pairs_Å": {"Mg–Mg": 3.18}, "lowest_mixture_of_other_formulas": [{"formula": "MgHfN2", "space_group": "I4_1/amd", "share_of_atoms": 0.4, "formation_energy_eV_per_atom": -1.68, "structure_is_by_analogy": true}, {"formula": "Sc5Hf3N8", "space_group": "R-3m", "share_of_atoms": 0.4, "formation_energy_eV_per_atom": -2.153, "structure_is_from": "Alexandria"}, {"formula": "MgHf3N4", "space_group": "Pm-3m", "share_of_atoms": 0.2, "formation_energy_eV_per_atom": -1.826, "structure_is_from": "Alexandria"}], "energy_above_that_mixture_meV_per_atom": 13}, "notes_on_the_results": {"notes": ["Through its 6 N, Mg shares edges with 2 Mg, 4 Sc and 6 Hf, and corners with 6 Hf. Through its 6 N, Sc shares edges with 4 Mg, 2 Sc and 6 Hf, and corners with 6 Hf. Through its 6 N, Hf1 shares edges with 2 Mg, 4 Sc and 6 Hf, and corners with 6 Mg. Through its 6 N, Hf2 shares edges with 4 Mg, 2 Sc and 6 Hf, and corners with 6 Sc.", "The formation energy is relative to hcp Mg, hcp Sc (ferromagnetic in r²SCAN, unlike the real metal; the moments lower that metal by about 40 meV per Sc atom), hcp Hf and N₂ molecules.", "No lower state came from starting with parallel spins."]}, "run_times": {"relaxation_and_ground_state": ["The learned potential PET-MAD, first guess at the structure, which DFT may not use (16 atoms): 10 s on 4 vCPUs (Intel Xeon).", "r²SCAN single point, 2 runs (16 atoms): 13 s (192 k-points, light settings) and 21 s (4×4×4 k-mesh, spin-polarised) on 4 vCPUs (Intel Xeon).", "r²SCAN single point, 3 runs (16 atoms): from 6 s (8×8×8 k-mesh) to 10 s (192 k-points, spin-polarised, light settings) on 16 vCPUs, summing to 25 s.", "r²SCAN relaxation (16 atoms, 6×6×6 k-mesh, 6 steps): 7 s on 16 vCPUs (AMD EPYC).", "r²SCAN single point with band energies (16 atoms, 6×6×6 k-mesh, bands at 195 k-points): 9 s on 16 vCPUs (AMD EPYC).", "r²SCAN single point with density of states (16 atoms, 5×5×5 k-mesh, 10×10×10 k-mesh for the density of states): 16 s on 16 vCPUs (AMD EPYC).", "r²SCAN+SOC single point with density of states (16 atoms, 5×5×5 k-mesh, 10×10×10 k-mesh for the density of states): 55 s on 16 vCPUs (Intel Xeon).", "Together these used 33 vCPU-minutes."]}}